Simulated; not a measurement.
{"formula": "Sr3Al3NbSi2O14", "space_group": "P321", "property": "relaxed structure and formation energy", "method": {"name": "r²SCAN", "program": "dft", "known_error": "On oxides and halides in our tests, it missed measured formation enthalpies by 0.07 eV per atom and volumes by 1% on average. Its competing phases and elements may have used any of our builds. Put on one zero, their energies agreed within 0.13 meV per atom in nine of ten, but about one magnetic run in fifty ended in another state."}, "notes": ["A learned potential took the relaxation's first steps, and DFT finished it. No distortion of lower symmetry was looked for, except any that an order of spins or orbitals brings, so the crystal may be unstable against one.", "The hull is built from a list of measured and predicted phases of these elements, in the same method. Most of those were relaxed by a learned potential and then loosely by DFT, which in a few left the potential's cell as it was.", "In our tests the cohesive energies of 22 transition metals missed by 0.4 eV per atom on average, and a compound carries its elements' errors in proportion.", "A label such as O1 counts that element's sites, in the structure's order.", "Our list of phases has no other structure of this formula, so none was compared.", "In a wide-gap oxide of Ti, V, Nb, Ta, Mo or W, the gap in r²SCAN is typically 0 to 15% below the measured edge of absorption, by our tests."], "values": {"formation_energy_eV_per_atom": -3.283, "energy_above_hull_meV_per_atom": 0, "cohesive_energy_eV_per_atom": 6.4, "band_gap_eV": 4.52, "gap_is_direct": false, "least_direct_gap_eV": 4.55, "density_g_per_cm3": 4.05, "volume_Å3_per_atom": 12.77, "magnetic_order": "none", "dimensions_of_bonding": 3, "is_polar": false, "nearest_neighbours_Å": {"Si–O": 1.6, "Al–O": 1.76, "Nb–O": 1.98, "Sr–O": 2.51}, "neighbours": {"Sr": "8 O at 2.51 to 2.91 Å", "Al": "4 O (2 at 1.76 and 2 at 1.78 Å) [AlO₄ tetrahedron, angles 105 to 127°]", "Nb": "6 O at 1.98 Å [NbO₆ octahedron, angles 88 to 95°]", "Si": "4 O (1 at 1.60 and 3 at 1.64 Å) [SiO₄ tetrahedron, angles 105 to 113°]", "O1": "1 Si at 1.60 Å and 3 Sr at 2.67 Å", "O2": "1 Al at 1.76 Å, 1 Nb at 1.98 Å (Al–O–Nb 123°) and 1 Sr at 2.51 Å", "O3": "1 Si at 1.64 Å, 1 Al at 1.78 Å (Si–O–Al 130°) and 2 Sr at 2.57 and 2.91 Å"}, "shortest_distances_of_other_pairs_Å": {"Al–Si": 3.1, "Al–Nb": 3.28, "Sr–Si": 3.4, "Sr–Nb": 3.51, "Sr–Al": 3.61, "Al–Al": 3.68}, "lowest_mixture_of_other_formulas": [{"formula": "SrAl2Si2O8", "space_group": "P2_1/c", "share_of_atoms": 0.565, "formation_energy_eV_per_atom": -3.268, "structure_is_from": "OQMD"}, {"formula": "Sr2AlNbO6", "space_group": "Fm-3m", "share_of_atoms": 0.435, "formation_energy_eV_per_atom": -3.295, "structure_is_from": "the Materials Project"}], "energy_above_that_mixture_meV_per_atom": -3}, "structure": {"cell": {"a": 8.229, "c": 5.009}, "sites": [["Sr", "3e", 0.426, 0, 0], ["Al", "3f", 0.7421, 0, 0.5], ["Nb", "1a", 0, 0, 0], ["Si", "2d", "1/3", "2/3", 0.4708], ["O", "2d", "1/3", "2/3", 0.7897], ["O", "6g", 0.1026, 0.2231, 0.7632], ["O", "6g", 0.1649, 0.6938, 0.3412]], "relaxed_in": "r²SCAN", "before_relaxation": {"source": "a calculated one from the Materials Cloud three-dimensional crystals database, as copied in the data set Massive Atomic Diversity", "space_group": "P321", "cell": {"a": 8.194, "c": 5.009}, "sites": [["Sr", "3e", 0.4265, 0, 0], ["Al", "3f", 0.7452, 0, 0.5], ["Nb", "1a", 0, 0, 0], ["Si", "2d", "1/3", "2/3", 0.4687], ["O", "2d", "1/3", "2/3", 0.7897], ["O", "6g", 0.0974, 0.2231, 0.7626], ["O", "6g", 0.1636, 0.6941, 0.3362]]}}, "notes_on_the_results": {"notes": ["Through its 8 O, Sr shares edges with 4 Sr, 1 Nb and 2 Si, and corners with 6 Al and 2 Si. Through its 4 O, Al shares corners with 6 Sr, 2 Nb and 2 Si. Through its 6 O, Nb shares edges with 3 Sr, and corners with 6 Al. Through its 4 O, Si shares edges with 3 Sr, and corners with 3 Sr and 3 Al.", "The formation energy is relative to fcc Sr (ferromagnetic in r²SCAN, unlike the real metal; the moments lower that metal by about 8 meV per Sr atom), fcc Al, bcc Nb, diamond Si and O₂ molecules.", "No moments survive from a start with parallel spins.", "The band gap is indirect, from K to Γ. The least direct gap lies at M."]}, "run_times": {"relaxation_and_ground_state": ["The learned potential PET-MAD, first guess at the structure, which DFT may not use (23 atoms): 9 s on 4 vCPUs (AMD EPYC).", "r²SCAN single point, 2 runs (23 atoms): 23 s (36 k-points, spin-polarised) and 25 s (180 k-points) on 4 vCPUs (AMD EPYC).", "r²SCAN relaxation (23 atoms, 36 k-points, 5 steps): 21 s on 4 vCPUs (AMD EPYC).", "r²SCAN single point with band energies, 2 runs (23 atoms, 36 k-points): 10 s (bands at 34 k-points) and 12 s (bands at 58 k-points) on 16 vCPUs (AMD EPYC).", "Together these used 11 vCPU-minutes."]}}